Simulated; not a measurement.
{"formula": "SrGeSeO6", "space_group": "P-31c", "property": "band gap", "method": {"name": "HSE06, without phonons or spin–orbit coupling, but for the values that name the coupling", "program": "dft", "known_error": "In our tests on crystals other than halides to which it gave 4 to 6 eV, HSE06 missed 14 measured band gaps by 0.4 eV on average, nearly always too narrow, and 28 edges of absorption by as much, either way."}, "notes": ["HSE06's band edges were sought on its k-mesh, at points where the ground state's bands lie at or near their edges, and where its own levels pointed to a narrower gap. So a place that symmetry doesn't fix is usually taken from those bands, and is only rough.", "Coordinates of k are in the reciprocal axes of the conventional cell."], "structure": {"cell": {"a": 4.904, "c": 10.881}, "sites": [["Sr", "2b", 0, 0, 0], ["Ge", "2c", "1/3", "2/3", 0.25], ["Se", "2d", "2/3", "1/3", 0.25], ["O", "12i", 0.0132, 0.3884, 0.6545]], "relaxed_in": "r²SCAN", "starting_structure": "a calculated one from the Alexandria database"}, "values": {"band_gap_eV": 4.87, "gap_type": "indirect", "valence_top_at": "near k = (0.19, 0.19, 0.32)", "conduction_bottom_at": "Γ", "least_direct_gap_eV": 4.96, "least_direct_gap_at": "Γ", "band_gap_with_spin_orbit_eV": 4.87}, "ground_state": {"method": "r²SCAN", "program": "dft", "energy_above_hull_meV_per_atom": 112, "band_gap_eV": 3.62, "magnetic_order": "none"}, "notes_on_the_results": {"notes": ["Spin–orbit coupling doesn't change the gap in r²SCAN on this structure, and so is taken not to change HSE06's."]}, "run_times": {"this_property": ["HSE06 single point with band energies (18 atoms, 32 k-points, bands at 1 k-point): 16 s on 16 vCPUs (AMD EPYC).", "r²SCAN+SOC single point with band energies (18 atoms, 48 k-points, with a search for the band edges over many further k-points): 13 s on 16 vCPUs (AMD EPYC).", "Together these used 7.7 vCPU-minutes.", "Of these, the runs added for a study of the band edges with spin–orbit coupling (methods run: r²SCAN+SOC) used 3.5 vCPU-minutes.", "A calculation may also rest on runs that weren't added for it."]}}